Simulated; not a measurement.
{"material": "Pt3Ge2", "space_group": "Cmcm (63)", "method": "Plane-wave PAW DFT in our DFT code, on a perfect, fully ordered crystal, which may really be disordered, or stable only at another pressure or temperature. The main method, r²SCAN, relaxed it at 0 K within its space group, and searched its primitive cell for a lower electronic or magnetic state. Its Fermi surface is in r²SCAN, PBEsol, LAK (the meta-GGA of Lebeda, Aschebrock and Kümmel), HSE06 and r²SCAN with spin–orbit coupling, all from that structure and any moments, with no further search. Spin–orbit coupling is left out unless it's named. The interpolated bands were cut into sheets at a row of energies, for a thermal mean at 295 K, and Chambers's formula was summed over the electrons' semiclassical orbits on them, without magnetic breakdown. Except in any section on phonons, the scattering isn't calculated. Every state is assumed to have either the same mean free path λ or the same relaxation time, whose size then cancels from the weak-field Hall coefficient. In r²SCAN, LAK and r²SCAN with spin–orbit coupling the sheets are the program's coarser ones, since the run with the usual ones failed. The Hall tensors for assumed scattering in r²SCAN, LAK and r²SCAN with spin–orbit coupling, at 295 K, and any bands' parts of them, come instead from further runs, in which our own code summed the weak-field limit of Chambers's formula over the sheets' triangles, with no orbits. Those sheets were cut at the usual accuracy, though in LAK and r²SCAN with spin–orbit coupling without the program's optional refinement.", "definitions": "The Hall tensor R is that of E = (R B) × J, and is negative for electrons. Its mean is a third of its trace. The Hall density is 1/|eR|, from that mean, and counts the carriers only for a single round pocket. ρλ is the resistivity times an equal path, and its mean is that of the mean conductivity. The Hall mobility is the size of the mean R over the mean resistivity, so in an anisotropic metal it mixes directions. It's left out where the anisotropy is extreme, or puts it above the mobility for every choice of axes. The ballistic conductance is per area of the named plane. x lies along a, y in the plane of a and b, and z at right angles to both.", "tests": "Our tests, as shares of a Hall tensor's largest component (or of 0.5e-10 m³/C, if that is more), for assumed scattering: in the main method, finer meshes and sheets moved about 4,000 metals' tensors at 0 K by a median 0.3%, about one in 100 by over 10%, and the worst by 56%. Our own sum over the triangles stands in for the orbits where the usual sheets failed, where ρλ differs over tenfold between directions, or where the tensors at 0 and 295 K lie very far apart. In PBEsol, VASP with BoltzTraP2 repeated 131 cells of up to 8 atoms within a median 2.5% for equal paths and 5% for equal times, though a tenth were over about 20% off, and the worst 73%. The finer settings moved the mean transverse magnetoresistance at 100 T nm by a median 0.3% of itself and up to 20%, where it's over 0.001%. HSE06's k-mesh is twice as coarse as the others', and neither it nor the phonons' meshes were tested.", "lab_check": "Our Hall coefficients missed their lab check, which was fixed beforehand for equal paths. In 15 nonmagnetic compounds at room temperature, two of them silicides and none an aluminide, the main method's differed from the measured ones by a median 59%, with one sign wrong, and 5 of 14 elements' signs were wrong too. For equal times the compounds' differed by 57%, with no sign wrong. With the phonons' own scattering they differed by 39%, with no sign wrong, in the 14 that gave a value. Most of the measurements are of films or were read off figures, and three doubtful ones were left out. Other studies of three of our worst misses, which we looked for only afterwards, differ from those used by up to tenfold and lie nearer to ours, so these figures may overstate our errors up to twofold.", "series": ["The Ge–Pt system: Hall coefficients"], "doubts": ["Some of these results are doubtful; see the notes after them."], "with_the_phonons'_scattering": "Its phonons weren't calculated, so its stability is unchecked too.", "Hall_coefficient_at_295_K_for_assumed_scattering_1e-10_m3_C": {"r²SCAN": {"equal_mean_free_paths": {"field along a": 0.473, "field along b": -0.352, "field along c": -1.25, "mean": -0.378}, "equal_relaxation_times": {"field along a": -0.66, "field along b": -1.81, "field along c": -0.199, "mean": -0.89}}, "PBEsol": {"equal_mean_free_paths": {"field along a": 0.662, "field along b": -0.346, "field along c": -1.15, "mean": -0.279}, "equal_relaxation_times": {"field along a": -0.537, "field along b": -1.82, "field along c": -0.166, "mean": -0.842}}, "LAK": {"equal_mean_free_paths": {"field along a": 0.275, "field along b": -0.371, "field along c": -1.29, "mean": -0.463}, "equal_relaxation_times": {"field along a": -0.896, "field along b": -1.74, "field along c": -0.215, "mean": -0.95}}, "HSE06": {"equal_mean_free_paths": {"field along a": -0.113, "field along b": -0.645, "field along c": -1.34, "mean": -0.698}, "equal_relaxation_times": {"field along a": -0.838, "field along b": -1.85, "field along c": -0.154, "mean": -0.947}}, "r²SCAN with spin–orbit coupling": {"equal_mean_free_paths": {"field along a": -0.095, "field along b": -0.7, "field along c": -1.3, "mean": -0.7}, "equal_relaxation_times": {"field along a": -1.16, "field along b": -1.8, "field along c": 0.019, "mean": -0.983}}}, "its_mean_for_equal_paths": {"sign": "All 5 methods with a value have it negative, though they share that assumption.", "range_across_methods_1e-10_m3_C": 0.421, "as_percent_of_their_mean_size": 84.0}, "from_that_mean": {"r²SCAN": {"sign": "as of electrons", "Hall_density_1e22_per_cm3": 16.5, "Hall_density_per_atom": 2.67, "Hall_mobility_for_each_nm_of_path_cm2_V_s": 0.29}, "PBEsol": {"sign": "as of electrons", "Hall_density_1e22_per_cm3": 22.4, "Hall_density_per_atom": 3.62, "Hall_mobility_for_each_nm_of_path_cm2_V_s": 0.213}, "LAK": {"sign": "as of electrons", "Hall_density_1e22_per_cm3": 13.5, "Hall_density_per_atom": 2.18, "Hall_mobility_for_each_nm_of_path_cm2_V_s": 0.357}, "HSE06": {"sign": "as of electrons", "Hall_density_1e22_per_cm3": 8.94, "Hall_density_per_atom": 1.45, "Hall_mobility_for_each_nm_of_path_cm2_V_s": 0.539}, "r²SCAN with spin–orbit coupling": {"sign": "as of electrons", "Hall_density_1e22_per_cm3": 8.92, "Hall_density_per_atom": 1.44, "Hall_mobility_for_each_nm_of_path_cm2_V_s": 0.503}}, "by_band_in_r²SCAN_for_equal_paths": {"about": "The bands near the Fermi level, upwards in energy, but for those with next to no part. Two that a screw axis sticks together on a face of the zone count as one.", "bands": [{"percent_of_the_conductivity": 53.5, "part_of_the_mean_Hall_coefficient_1e-10_m3_C": 0.441}, {"percent_of_the_conductivity": 41.2, "part_of_the_mean_Hall_coefficient_1e-10_m3_C": 0.043}, {"percent_of_the_conductivity": 5.3, "part_of_the_mean_Hall_coefficient_1e-10_m3_C": -0.862}]}, "magnetoresistance": {"about": "The rise of the resistivity in a field, in % and to no finer than 0.001, for equal paths. It depends only on the field times the path. A mean is over fields and currents along x, y and z. These values have no lab check.", "transverse_mean": {"r²SCAN": {"100 T nm": 1.6, "1000 T nm": 40.0}, "PBEsol": {"100 T nm": 1.6, "1000 T nm": 40.0}, "LAK": {"100 T nm": 1.7, "1000 T nm": 41.0}, "HSE06": {"100 T nm": 1.6, "1000 T nm": 39.0}, "r²SCAN with spin–orbit coupling": {"100 T nm": 1.5, "1000 T nm": 45.0}}, "longitudinal_mean": {"r²SCAN": {"100 T nm": 1.1, "1000 T nm": 23.0}, "PBEsol": {"100 T nm": 1.1, "1000 T nm": 23.0}, "LAK": {"100 T nm": 1.1, "1000 T nm": 24.0}, "HSE06": {"100 T nm": 1.1, "1000 T nm": 23.0}, "r²SCAN with spin–orbit coupling": {"100 T nm": 0.83, "1000 T nm": 21.0}}, "in_r²SCAN_at_100_T_nm": {"field along x": {"current along x": 0.62, "current along y": 1.3, "current along z": 1.1}, "field along y": {"current along x": 1.4, "current along y": 1.4, "current along z": 2.1}, "field along z": {"current along x": 1.2, "current along y": 2.6, "current along z": 1.2}}}, "Fermi_surface": {"r²SCAN": {"rho_lambda_1e-16_ohm_m2": {"along a": 9.17, "along b": 16.6, "along c": 16.4, "mean": 13.0}, "mean_speed_1e5_m_s": 7.44, "ballistic_conductance_1e15_S_m2": {"(001)": 0.518, "(100)": 0.737, "(010)": 0.493, "(110)": 0.718, "(101)": 0.691, "(011)": 0.509, "(111)": 0.679}}, "PBEsol": {"rho_lambda_1e-16_ohm_m2": {"along a": 9.08, "along b": 17.1, "along c": 16.5, "mean": 13.1}, "mean_speed_1e5_m_s": 6.97, "ballistic_conductance_1e15_S_m2": {"(001)": 0.515, "(100)": 0.739, "(010)": 0.484, "(110)": 0.719, "(101)": 0.693, "(011)": 0.503, "(111)": 0.68}}, "LAK": {"rho_lambda_1e-16_ohm_m2": {"along a": 9.27, "along b": 15.9, "along c": 16.4, "mean": 13.0}, "mean_speed_1e5_m_s": 7.63, "ballistic_conductance_1e15_S_m2": {"(001)": 0.518, "(100)": 0.735, "(010)": 0.506, "(110)": 0.716, "(101)": 0.69, "(011)": 0.516, "(111)": 0.677}}, "HSE06": {"rho_lambda_1e-16_ohm_m2": {"along a": 9.07, "along b": 16.4, "along c": 16.7, "mean": 13.0}, "mean_speed_1e5_m_s": 8.87, "ballistic_conductance_1e15_S_m2": {"(001)": 0.515, "(100)": 0.742, "(010)": 0.498, "(110)": 0.722, "(101)": 0.695, "(011)": 0.507, "(111)": 0.683}}, "r²SCAN with spin–orbit coupling": {"rho_lambda_1e-16_ohm_m2": {"along a": 9.73, "along b": 17.8, "along c": 17.6, "mean": 13.9}, "mean_speed_1e5_m_s": 6.75, "ballistic_conductance_1e15_S_m2": {"(001)": 0.482, "(100)": 0.692, "(010)": 0.459, "(110)": 0.673, "(101)": 0.649, "(011)": 0.477, "(111)": 0.638}}}, "at_0_K": {"Hall_coefficient_1e-10_m3_C": {"r²SCAN": {"equal_mean_free_paths": {"field along a": 0.709, "field along b": -0.359, "field along c": -1.26, "mean": -0.302}, "equal_relaxation_times": {"field along a": -0.552, "field along b": -1.77, "field along c": -0.152, "mean": -0.824}}}, "largest_change_of_a_component_with_finer_meshes_and_sheets_in_r²SCAN": {"equal_mean_free_paths": {"1e-10_m3_C": 0.001, "percent_of_the_largest_component": 0.1}, "equal_relaxation_times": {"1e-10_m3_C": 0.001, "percent_of_the_largest_component": 0.1}}}, "copper_calculated_likewise": {"Hall_coefficient_at_295_K_1e-10_m3_C": {"with_the_phonons'_scattering": {"r²SCAN": -0.399, "PBEsol": -0.389, "RPBE": -0.477}, "equal_mean_free_paths": {"r²SCAN": -0.357, "PBEsol": -0.358, "LAK": -0.35, "HSE06": -0.375}, "equal_relaxation_times": {"r²SCAN": -0.452, "PBEsol": -0.453, "LAK": -0.444, "HSE06": -0.472}}, "transverse_magnetoresistance_at_100_T_nm_percent": {"r²SCAN": 0.027, "PBEsol": 0.027, "LAK": 0.027, "HSE06": 0.028}}, "structure_in_r²SCAN": {"conventional_cell": {"lengths_A": [3.4877, 12.2239, 7.5959], "angles_deg": [90.0, 90.0, 90.0]}, "primitive_vectors_A": [[1.7439, -6.1119, 0.0], [1.7439, 6.1119, 0.0], [0.0, 0.0, 7.5959]], "fractional_sites": [["Pt", 0.5347, 0.4653, 0.25], ["Pt", 0.4653, 0.5347, 0.75], ["Pt", 0.6601, 0.3399, 0.5588], ["Pt", 0.3399, 0.6601, 0.0588], ["Pt", 0.6601, 0.3399, 0.9412], ["Pt", 0.3399, 0.6601, 0.4412], ["Ge", 0.0, 0.0, 0.0], ["Ge", 0.0, 0.0, 0.5], ["Ge", 0.7435, 0.2565, 0.25], ["Ge", 0.2565, 0.7435, 0.75]]}, "notes_on_the_results": {"doubts": ["For a field along at least one axis, the Hall coefficient's sign depends on the scattering."]}, "run_times": ["r²SCAN relaxation of the crystal, with a search for lower electronic states, in our DFT code (10 atoms): 553 s on 32 vCPUs (Intel Xeon).", "r²SCAN Fermi sheets at 295 K, with their orbits in a magnetic field, in our DFT code, in which at least one calculation stopped for want of memory: 156 s on 16 vCPUs (AMD EPYC).", "r²SCAN Fermi sheets at 295 K, with their orbits in a magnetic field, in our DFT code (10 atoms): 37 s on 16 vCPUs (AMD EPYC 9R45).", "r²SCAN Fermi sheets at 0 K, with their orbits in a magnetic field, in our DFT code, 2 runs (10 atoms): 42 to 302 s each on 16 vCPUs (AMD EPYC, Intel Xeon).", "PBEsol Fermi sheets at 295 K, with their orbits in a magnetic field, in our DFT code (10 atoms): 261 s on 16 vCPUs (AMD EPYC).", "LAK Fermi sheets at 295 K, with their orbits in a magnetic field, in our DFT code, in which at least one calculation stopped for want of memory: 143 s on 16 vCPUs (AMD EPYC).", "LAK Fermi sheets at 295 K, with their orbits in a magnetic field, in our DFT code (10 atoms): 76 s on 16 vCPUs (Intel Xeon).", "HSE06 Fermi sheets at 295 K, with their orbits in a magnetic field, in our DFT code (10 atoms): 344 s on 16 vCPUs (AMD EPYC).", "r²SCAN with spin–orbit coupling Fermi sheets at 295 K, with their orbits in a magnetic field, in our DFT code, in which at least one calculation stopped for want of memory: 281 s on 16 vCPUs (AMD EPYC).", "r²SCAN with spin–orbit coupling Fermi sheets at 295 K, with their orbits in a magnetic field, in our DFT code (10 atoms): 111 s on 16 vCPUs (AMD EPYC).", "r²SCAN Fermi sheets at 295 K, for the sum over their triangles, in our DFT code (10 atoms): 223 s on 16 vCPUs (AMD EPYC).", "LAK Fermi sheets at 295 K, for the sum over their triangles, in our DFT code (10 atoms): 62 s on 16 vCPUs (AMD EPYC).", "r²SCAN with spin–orbit coupling Fermi sheets at 295 K, for the sum over their triangles, in our DFT code (10 atoms): 322 s on 16 vCPUs (Intel Xeon)."]}